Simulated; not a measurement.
{"formula": "MnPt3", "space_group": "Pm-3m", "property": "lattice thermal conductivity", "of": {"temperature_K": 300}, "method": {"name": "the phonons' Boltzmann equation with three-phonon, four-phonon and isotope scattering but none by electrons or spins, and wave-like tunnelling between branches, on forces from r²SCAN", "program": "The DFT code, phono3py 4.13 and FourPhonon 1.3, with our own scripts for the force constants", "known_error": "In our test on six metals, against the lattice's part in published calculations that have the electrons' scattering, three came within 15% and three were about 2 to 4 times too high, and four carbides and nitrides that we checked for their high values were 4 to 9 times too high."}, "notes": ["The conductivity is a mean over directions, for the perfect lattice as it is at 0 K, whether or not that survives to this temperature.", "The force constants were fitted to the forces in 72 randomly displaced supercells, without the long-range forces of Born charges, which need a gap.", "The forces are those of its ferromagnetic order at 0 K. Heat that the spins carry is left out, and so is their scattering of phonons.", "In r²SCAN the crystal has no gap, or one of under 0.1 eV. Heat that electrons carry, which is most of a good metal's, is left out, and so is their scattering of phonons. In our test, InAs, InSb and black phosphorus, whose calculated gaps are under 0.1 eV, came within 13% of their measured conductivities. Cu, TiC and θ-TaN came within 15% of the lattice's part in published calculations that have that scattering, but W was 4 times as high. Al was about 2 to 3.5 times as high as published even without it.", "The strongest bonds set the cubic forces' share, which says little of a loosely held atom.", "The carriers' medians are weighted by the heat that each mode carries, and that of the free path needn't be the product of the other two. These medians follow whichever modes still carry the heat, so more scattering can raise them.", "Branches are counted from the lowest at each wavevector.", "The phonons' mesh has 3,375 wavevectors, and a listed mode's share of the heat is that of all its equivalent wavevectors together. The modes nearest Γ also stand for the longer waves that the mesh misses, so their shares, and those of the lowest frequencies, depend on the mesh.", "Tunnelling between branches is in the conductivity, and is left out of the shares of the heat and of the medians. Tunnelling isn't calculated again for any figure in grains, with one isotope or without four-phonon scattering.", "The grains' walls are taken to scatter every phonon.", "The heat capacity and the diffusivity too are the vibrations' alone.", "The supercells' electrons are smeared by 0.2 eV, which weakens any anomaly that comes from the Fermi surface.", "Wavevectors q are in the reciprocal axes of the conventional cell.", "The values leave out spin–orbit coupling.", "The remaining notes are on the crystal's structure and ground state.", "r²SCAN can give a metal moments that are too large, or that the real one lacks, and can choose the wrong order."], "caution": "The crystal's structure or ground state is in some doubt; see the notes after the results.", "structure": {"cell": {"a": 3.909}, "sites": [["Mn", "1a", 0, 0, 0], ["Pt", "3c", 0, 0.5, 0.5]], "relaxed_in": "r²SCAN", "starting_structure": "a measured one from the Crystallography Open Database"}, "values": {"conductivity_W_per_m_K": 7.0, "isotopically_pure_conductivity_W_per_m_K": 7.0, "conductivity_in_100_nm_grains_W_per_m_K": 4.9, "lattice_thermal_diffusivity_mm2_per_s": 2.6, "isochoric_heat_capacity_MJ_per_m3_K": 2.66, "heat_carriers": {"median_free_path_nm": 19, "median_speed_km_per_s": 1.9, "median_lifetime_ps": 9.3, "percent_of_heat_capacity_that_carries_half_the_heat": 2.4}, "frequency_below_which_heat_is_carried_cm-1": {"50%": 65, "90%": 140}, "percent_of_heat_by_frequency_cm-1": {"0 to 20": 5, "20 to 40": 26, "40 to 60": 16, "60 to 80": 18, "80 to 100": 11, "100 to 120": 6, "120 to 140": 9, "140 to 160": 8, "over 160": 1}, "percent_of_heat_by_branch": {"1": 24, "2": 19, "3": 34, "4": 3, "5": 1, "6": 5, "7 to 12": 15}, "modes_that_carry_the_most_heat": [{"branch": 3, "at": "q = (1/15, 0, 0)", "equivalent_wavevectors": 6, "frequency_cm-1": 23, "speed_km_per_s": 4.1, "lifetime_ps": 200, "percent_of_heat": 10.7}, {"branch": 3, "at": "q = (1/15, 1/15, 0)", "equivalent_wavevectors": 12, "frequency_cm-1": 35, "speed_km_per_s": 4.2, "lifetime_ps": 40, "percent_of_heat": 4.0}, {"branch": 1, "at": "q = (1/15, 1/15, 0)", "equivalent_wavevectors": 12, "frequency_cm-1": 16, "speed_km_per_s": 1.9, "lifetime_ps": 130, "percent_of_heat": 2.7}, {"branch": 3, "at": "q = (2/15, 1/15, 0)", "equivalent_wavevectors": 24, "frequency_cm-1": 53, "speed_km_per_s": 3.9, "lifetime_ps": 16, "percent_of_heat": 2.2}, {"branch": 3, "at": "q = (2/15, 1/15, 1/15)", "equivalent_wavevectors": 24, "frequency_cm-1": 59, "speed_km_per_s": 3.9, "lifetime_ps": 13, "percent_of_heat": 1.7}, {"branch": 1, "at": "q = (2/15, 1/15, 0)", "equivalent_wavevectors": 24, "frequency_cm-1": 27, "speed_km_per_s": 2.3, "lifetime_ps": 36, "percent_of_heat": 1.7}, {"branch": 2, "at": "q = (1/15, 1/15, 0)", "equivalent_wavevectors": 12, "frequency_cm-1": 20, "speed_km_per_s": 2.5, "lifetime_ps": 47, "percent_of_heat": 1.6}, {"branch": 3, "at": "q = (1/5, 1/15, 0)", "equivalent_wavevectors": 24, "frequency_cm-1": 72, "speed_km_per_s": 3.4, "lifetime_ps": 15, "percent_of_heat": 1.4}], "heat_capacity_weighted_anharmonic_linewidth_percent_of_frequency": 1.4, "cubic_forces_at_classical_thermal_displacements_percent_of_harmonic": 15, "four_phonon_percent_of_heat_carrying_phonons_scattering": 6, "tunnelling_percent_of_conductivity": 2}, "ground_state": {"method": "r²SCAN", "program": "dft", "energy_above_hull_meV_per_atom": 0, "magnetic_order": "ferromagnetic"}, "notes_on_the_results": {"notes": ["The conductivity would be 7% higher without four-phonon scattering, and 1% lower in the relaxation-time approximation.", "Our own correction for the longest sound waves, which phono3py's mesh samples poorly, gives 9% of the conductivity.", "A separate calculation of its harmonic spectrum, by frozen waves, found no imaginary mode at its own wavevectors.", "The remaining notes are on the crystal's structure and ground state.", "Learned potentials relaxed some other structures of this formula and put them higher, and DFT didn't calculate them, so one may still be lower."]}, "run_times": {"this_property": ["Drawing of randomly displaced supercells: 1 s on 4 vCPUs (AMD EPYC).", "r²SCAN single point, 76 runs (spin-polarised): from 44 s (16 atoms, 84 k-points) to 13 min (32 atoms, 60 k-points) on 16 vCPUs, summing to 3.2 h.", "phono3py and FourPhonon, phonon Boltzmann transport with three-phonon scattering and randomly sampled four-phonon processes, after a fit of force constants to given forces (4 atoms, 3,375 three-phonon q-points): 74 s on 16 vCPUs (Intel Xeon).", "Together these used 52 vCPU-hours."]}}